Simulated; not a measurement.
{"formula": "Y2AgSe", "space_group": "Cmcm", "property": "surface energy and work function", "of": {"face": "(0 1 0)", "termination": "Se, with Y at 0.26 Å beneath it as cut"}, "method": {"name": "r²SCAN on a slab", "program": "dft", "known_error": "In our r²SCAN tests, work functions were 0.2 eV too low on average and up to 0.7 (37 faces of 16 crystals), and five elements' mean surface energies within 21% of measurement; compounds' are untested."}, "notes": ["The surface stress is rough: in our test on one face of a metal, it went from 0.8 to 1.9 N/m with the mesh and the thickness.", "The cut breaks 11.9 Y–Se (2.88 Å) bonds per nm², for the two new faces together.", "The slab is bare and stoichiometric. A learned potential (PET-OMat) chose its cut and starting positions, from which r²SCAN relaxed it. A reconstruction may have been missed, and no other thickness was tried."], "values": {"surface_energy_J_per_m2": 0.58, "work_function_eV": 3.0, "tensile_surface_stress_averaged_over_directions_N_per_m": 1.5, "outer_atoms_move_out_from_slab_middle_A": {"Se": 0.14}}, "structure": {"cell": {"a": 4.06, "b": 23.256, "c": 4.156}, "sites": [["Y", "4c", 0, 0.07, 0.25], ["Y", "4c", 0, 0.3173, 0.25], ["Ag", "4c", 0, 0.4576, 0.25], ["Se", "4c", 0, 0.1936, 0.25]], "relaxed_in": "r²SCAN", "starting_structure": "a calculated one from the Alexandria database", "slab": {"atoms": 8, "thickness_A": 11.6, "surface_cell": {"a": 4.06, "b": 4.16, "gamma": 90.0}}}, "ground_state": {"method": "r²SCAN", "program": "dft", "energy_above_hull_meV_per_atom": 0, "magnetic_order": "none"}, "run_times": {"this_property": ["The learned potential PET-OMat, first guess at the structure, which DFT may not use (8 atoms): 8 s on 4 vCPUs (AMD EPYC).", "The learned potential PET-OMat, screening and relaxations of candidate slabs, 3 runs (at most 112 atoms): from 29 s (1 face) to 2.8 min (15 faces) on 16 vCPUs, summing to 4.2 min.", "r²SCAN relaxation in a fixed cell, 3 runs (cell with vacuum): from 7 s (8 atoms, 81 k-points, 4 steps) to 37 s (24 atoms, 36 k-points, 5 steps) on 16 vCPUs (AMD EPYC), summing to 81 s.", "r²SCAN single point (8 atoms, 182 k-points, cell with vacuum): 38 s on 4 vCPUs (Intel Xeon).", "r²SCAN single point, 5 runs: from 27 s (24 atoms, 65 k-points, cell with vacuum) to 38 s (8 atoms, 1,105 k-points) on 16 vCPUs, summing to 2.8 min.", "Together these used 2.3 vCPU-hours.", "These runs were for 3 cuts of its faces together."]}}